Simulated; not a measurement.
{"formula": "Al2Si4O11", "space_group": "P-1", "property": "lattice thermal conductivity", "of": {"temperature_K": 600}, "method": {"name": "the phonons' Boltzmann equation with three-phonon, four-phonon and isotope scattering, and wave-like tunnelling between branches, on forces from r²SCAN+rVV10", "program": "The DFT code, phono3py 4.13 and FourPhonon 1.3, with our own scripts for the force constants", "known_error": "Our test against measurement left out runs that failed such a check."}, "notes": ["Wavevectors q are in the reciprocal axes of the conventional cell.", "The remaining notes are on the crystal's structure and ground state.", "The gap in r²SCAN+rVV10 is typically 20 to 30% too narrow, by our tests."], "caution": "Some of these results are doubtful; see the notes after them.", "values": {"conductivity_W_per_m_K": null}, "structure": {"cell": {"a": 5.182, "b": 5.189, "c": 9.364, "alpha": 85.86, "beta": 79.27, "gamma": 61.36}, "sites": [["Al", "2i", 0.1879, 0.1873, -0.0002], ["Si", "2i", 0.2324, 0.5103, 0.7021], ["Si", "2i", 0.4129, 0.137, 0.2993], ["O", "1a", 0, 0, 0], ["O", "2i", 0.0613, 0.2812, 0.3687], ["O", "2i", 0.1163, 0.4895, 0.8749], ["O", "2i", 0.3998, 0.1813, 0.6319], ["O", "2i", 0.461, 0.6432, 0.6755], ["O", "2i", 0.449, 0.0757, 0.1259]], "relaxed_in": "r²SCAN+rVV10", "starting_structure": "a measured one from the Crystallography Open Database"}, "ground_state": {"method": "r²SCAN+rVV10", "program": "dft", "energy_above_hull_meV_per_atom": 56, "magnetic_order": "none"}, "notes_on_the_results": {"notes": ["The conductivity isn't settled, since much of the heat would pass by tunnelling between modes, which this method overestimates in a crystal of weakly bound layers, chains or molecules.", "The solution itself came to 3.98 W/(m K), as a mean over directions. That and the figures below may be far off, and count as no values. The force constants were fitted to the forces in 142 randomly displaced supercells, with Born charges found by perturbation theory with r²SCAN.", "By direction, the solution came to 5.18 W/(m K) along a, 5.16 along b and 1.22 along c, and its principal values are 1.07, 4.89 and 5.97. The lowest lies 2° from the normal to a and b. The lowest isn't settled, since much of it is tunnelling between modes, which this method overestimates across weakly bound layers or chains.", "The heat capacity is 2.73 MJ/(m³ K). In displacements as large as classical thermal motion's, the cubic forces are 18% of the harmonic ones. The strongest bonds set that figure, which says little of a loosely held atom. Over all the modes, most of which carry little heat, the phonons' widths are on average 5.3% of their frequencies, and would be 2.7% without four-phonon scattering. Four-phonon collisions make 29% of the scattering of those that carry the heat.", "Half of the heat is carried by phonons below 152 cm⁻¹, and nine tenths below 501, in a spectrum that reaches 1248. Half is carried by free paths of over 2.8 nm, in modes that hold 5.0% of the heat capacity. Half is carried by phonons that are faster than 3.7 km/s, and half by those that live longer than 0.70 ps. These medians follow whichever modes still carry the heat, so more scattering can raise them.", "By frequency, in steps of 100 cm⁻¹ from zero, the shares of the heat are 34, 26, 17, 9, 4, 2, 2 and 2%, with 4% above 800. By branch, counted from the lowest at each wavevector, the first 6 carry 10, 23, 9, 6, 5 and 4%, and the other 45 together 44%.", "These are the 8 modes with the largest shares of the heat on this mesh of 405 wavevectors, each with its number of equivalent wavevectors, its frequency, speed and lifetime, and their joint share: branch 2 at q = (0, 0, 1/5), ×2, 23 cm⁻¹, 3.1 km/s, 35 ps, 1.9%; branch 1 at q = (0, 0, 1/5), ×2, 15 cm⁻¹, 2.3 km/s, 56 ps, 1.6%; branch 2 at q = (1/9, −1/9, 0), ×2, 67 cm⁻¹, 4.7 km/s, 12 ps, 1.1%; branch 2 at q = (1/9, 0, 0), ×2, 38 cm⁻¹, 4.4 km/s, 10 ps, 1.1%; branch 1 at q = (0, 1/9, 0), ×2, 30 cm⁻¹, 3.9 km/s, 12 ps, 1.1%; branch 2 at q = (1/9, −1/9, 1/5), ×2, 66 cm⁻¹, 4.5 km/s, 12 ps, 1.0%; branch 3 at q = (0, 0, 1/5), ×2, 32 cm⁻¹, 3.9 km/s, 12 ps, 1.0%; branch 2 at q = (−1/9, 1/9, 1/5), ×2, 70 cm⁻¹, 4.6 km/s, 9.1 ps, 0.7%. The modes nearest Γ also stand for the longer waves that the mesh misses, so their shares, and those of the lowest frequencies, depend on the mesh. The four-phonon rates are sampled at random, so the lifetime and share of a mode that is scattered mostly that way can be far off.", "It would be 56% higher without four-phonon scattering, the same with one isotope of each element, and 2% lower by relaxation times, which treat every collision as resisting the flow. Tunnelling between modes gives 23% of it, or 0.93 W/(m K), which is left out of the shares of the heat above. Tunnelling isn't calculated again for any figure in grains, with one isotope or without four-phonon scattering. Our own correction for the longest sound waves, which phono3py's mesh samples poorly, gives 5% of the conductivity. In grains of 100 nm, whose walls scatter every phonon, it is 3.70 W/(m K), or 93% as much.", "At 600 K its phonons are strongly damped. Heat then also shifts their frequencies, which is left out, and can change the value by a third or more.", "A separate calculation of its harmonic spectrum, by frozen waves, found no imaginary mode at its own wavevectors."]}, "run_times": {"this_property": ["Drawing of randomly displaced supercells: 3 s on 4 vCPUs (AMD EPYC).", "r²SCAN+rVV10 single point, 11 runs: from 6 s to 28 s (both of those: 85 atoms, 4 k-points) on 16 vCPUs, summing to 2.4 min.", "r²SCAN+rVV10 single point, 131 runs: from 9 s (51 atoms, 2×2×2 k-mesh) to 65 s (85 atoms, 6 k-points) on 4 vCPUs, summing to 50 min.", "r²SCAN+rVV10 single point, 4 runs: from 3 s to 3 s (both of those: 85 atoms, 2×2×2 k-mesh) on one H100 GPU, summing to 12 s.", "r²SCAN DFPT permittivity and Born charges with their ground state (17 atoms, 60 k-points, 60-point k-mesh for the density and further k-points of its own for the field's response): 35 s on 16 vCPUs (Intel Xeon).", "phono3py and FourPhonon, phonon Boltzmann transport with three-phonon scattering and randomly sampled four-phonon processes, after a fit of force constants to given forces (17 atoms, 405 three-phonon q-points): 11 min on 16 vCPUs (Intel Xeon).", "Together these used 7.0 vCPU-hours and 12 s of an H100."]}}